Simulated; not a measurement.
{"formula": "AgCu2F6", "space_group": "P2_1/c", "property": "band gap and magnetic moments under pressure", "method": {"name": "r²SCAN, from cells of slightly less and more volume with the shape and atoms relaxed, at 0 K", "program": "dft", "known_error": "In our tests of r²SCAN on nine mostly stiff crystals without moments, the gap's dE/d ln V was on average 1.0 eV from the measured one and its dE/dP 7 meV per GPa, though a soft crystal's error per GPa can be many times that, and those tests say nothing of a magnet's slopes."}, "notes": ["The remaining notes are on the crystal's structure and ground state.", "r²SCAN can choose the wrong magnetic order, or give one to a crystal that really has none."], "caution": "The crystal's structure or ground state is in some doubt; see the notes after the results.", "structure": {"cell": {"a": 4.755, "b": 4.683, "c": 10.713, "beta": 108.1}, "sites": [["Ag", "2a", 0, 0, 0], ["Cu", "4e", 0.3371, 0.0031, 0.3306], ["F", "4e", 0.0591, 0.2106, 0.8346], ["F", "4e", 0.2869, 0.6756, 0.9823], ["F", "4e", 0.4147, 0.198, 0.1885]], "relaxed_in": "r²SCAN", "starting_structure": "a calculated one from the Alexandria database"}, "values": {"gap_slope_with_pressure_meV_per_GPa": -36.3, "gap_slope_with_log_volume_eV": 2.4, "least_direct_gap_slope_with_log_volume_eV": 2.68, "log_moment_slope_with_log_volume": -0.03, "hydrostatic_bulk_modulus_GPa": 66.1}, "ground_state": {"method": "r²SCAN", "program": "dft", "energy_above_hull_meV_per_atom": 15, "band_gap_eV": 0.61, "magnetic_order": "antiferromagnetic"}, "notes_on_the_results": {"notes": ["With 2% less and more volume (steps of 0.02 in ln V), and the shape and atoms relaxed, in the same magnetic order, the pressure changes by +1.39 and −1.26 GPa, which is a bulk modulus of 66.1 GPa. Each 1% of volume changes a by 0.39%, b by 0.22% and c by 0.29%, and the angles too.", "The r²SCAN gap changes by −49 meV when squeezed and by +47 meV when stretched, so dE/d ln V is 2.40 eV and dE/dP is −36.3 meV per GPa.", "The least direct gap changes by −53 meV when squeezed and by +54 meV when stretched, so its dE/d ln V is 2.68 eV and its dE/dP is −40.6 meV per GPa.", "The integral of the spin density's size, which is 0.29 μB per atom, changes by +0.05% when squeezed and by −0.06% when stretched, so d ln m/d ln V is −0.03.", "The remaining notes are on the crystal's structure and ground state.", "The crystal's relaxation began in space group P4_2/mnm with 18 atoms in the primitive cell, and didn't keep that symmetry.", "Against the structure on which the magnetic orders were first compared, the lowest one's relaxation strains the crystal by up to 7.1% and shifts atoms by up to 0.19 Å.", "Without a U, the gap in r²SCAN of a compound with moments on an open d shell can be several times too narrow."]}, "run_times": {"this_property": ["r²SCAN relaxation in a fixed cell, 9 runs (36 atoms, 80 k-points, spin-polarised): from 32 s (1 step) to 75 s (4 steps) on 16 vCPUs (AMD EPYC), summing to 7.6 min.", "r²SCAN single point with band energies, 3 runs (36 atoms, 80 k-points, bands at 34 k-points, spin-polarised): 34 to 35 s each on 16 vCPUs (AMD EPYC), summing to 1.7 min.", "Together these used 2.5 vCPU-hours."]}}